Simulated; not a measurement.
{"film": "amorphous Si₄O₅N₂", "guest": "Sb", "method": "Plane-wave PAW DFT in our DFT code, at Γ, in fixed periodic cells with one added atom of the guest. Many starts were proposed by a learned potential, and r²SCAN found every structure here, with a cutoff of 330 eV, coarse grids and a held total spin. Energies are single points at those structures, with a free spin and the program's search for lower electronic states, in r²SCAN, r²SCAN+rVV10 and PBEsol at 570 eV, and in HSE06 and DD-PBE0 at 510 eV. (The cutoffs are smooth, and the program's warnings quote their upper ends, 10% higher.) Another method may prefer another site, spin or path than r²SCAN's. DD-PBE0 is PBE0 with 1/ε∞ of exact exchange, here 0.39. A full shell with a wide gap was tested for a magnetic state only in r²SCAN. There is no spin–orbit coupling, and no thermal or zero-point term. A cell's highest filled and lowest empty Kohn–Sham levels are given where they lie at the guest, shifted for its images, which can put them outside the gap.", "cells": "The film is modelled by 6 periodic cells, with no surface, which were chosen from 32 for a low energy, a wide gap and few dangling bonds. First learned NEP potentials quenched them from the melt at a median rate of about 4 K/ps and a chosen density, with springs against gas molecules, and the learned PET-MAD-S 1.6 annealed those. r²SCAN, in an earlier build of our DFT code, then aged each by keeping whichever of over 100 local disturbances lowered it, and r²SCAN+rVV10 relaxed it to zero stress. This record uses 2 of them.", "check_against_measurements": "We found no measured energy of solution or charge level to check these against. Ten ions' bonds in silica, two silicate glasses and As₂Se₃ were a mean of 3.7% from those in X-ray absorption, and mostly too long, which missed our mark of 3%. The measured ions have compensating charges nearby, which these lack, and six are in a glass of another composition.", "known_errors": "Cells scatter by a median 0.14 eV, and in 10 trials another seed's first search moved the stablest energy by a mean of 0.15 eV (each about 6% of a typical one), and at worst by 0.65 eV. In cells four times as large, 9 energies at charge +1 moved by a mean of 0.02 eV (about 1%), 16 at +2 by 0.10 eV (2%), and 10 at higher charges by 0.25 eV (5%), and at worst by 0.53 eV. About a tenth of charged sites have a potential that is centred away from the guest, and can be further off. VASP's r²SCAN, at the same structures, differed from 21 energies of solution by a mean of 0.04 eV (1.5%). A search twice as hard found a site over 0.1 eV lower for 16 of 81 charges, and ended that much higher for 3. Real films have rarer and deeper sites, and other defects, than a few small cells do, and their density may differ.", "film_alone": {"atoms_in_a_cell": {"N": 20, "O": 50, "Si": 40}, "density_g_per_cm3": 2.5, "r²SCAN_permittivity_at_Γ_as_a_median_of_three_cells": {"static": 4.71, "optical": 2.55}, "gap_at_Γ_eV": {"r²SCAN": 4.7, "r²SCAN+rVV10": 4.6, "PBEsol": 4.09, "HSE06": 5.65, "DD-PBE0": 7.7}}, "definitions": "An energy of solution is that of moving one atom from its own crystal (rhombohedral Sb, relaxed in each semilocal method on a dense mesh), or from the vacuum, to the lowest site found in a cell. Any electrons go to or from the middle of that method's gap. A real contact sets another Fermi level, and each eV higher adds the charge × 1 eV, so a negative energy needn't mean that the metal dissolves. A charge is the whole cell's, and needn't be the guest's oxidation state. Its images are corrected by Kumagai and Oba's scheme. Charges from −1 to +3 were tried. A learned potential relaxed over 100 starts in a cell, in its voids and its bonds, and at each charge r²SCAN relaxed the lowest few and some others. The guest replaces no atom, so a slow reaction with the film could end lower. A charge has values only if r²SCAN leaves no loose electron, hole or spin in the film in at least half of the cells, though the film's own bonds may take up or give a pair of electrons. A level under 0 or over the gap lies in a band. Two of the film's atoms count as bonded up to 0.33 Å over their covalent radii's sum, unless both are Si, Ge, B or P and they share two or more N, O or C neighbours. A bond is listed as broken or made only if their distance also changes by over 0.5 Å, and a metal's contacts with metals, Si or Ge aren't listed.", "stablest_charge_at_mid-gap": {"r²SCAN": "0", "r²SCAN+rVV10": "0", "PBEsol": "0", "HSE06": "0", "DD-PBE0": "0"}, "its_mean_energy_of_solution_eV": {"from_its_crystal": {"r²SCAN": 1.25, "r²SCAN+rVV10": 1.08, "PBEsol": 1.48}, "from_the_free_atom": {"r²SCAN": -1.29, "r²SCAN+rVV10": -1.71, "PBEsol": -1.62, "HSE06": -1.08, "DD-PBE0": -1.11}}, "references'_moments_μB": {"the_free_atom": 3.0}, "mean_charge_levels_over_the_valence_edge_eV": {"r²SCAN": {"+3/+2": -0.06, "+2/+1": 1.21, "+1/0": 1.27, "0/−1": 3.09}, "r²SCAN+rVV10": {"+3/+2": -0.06, "+2/+1": 1.2, "+1/0": 1.3, "0/−1": 3.06}, "PBEsol": {"+3/+2": -0.04, "+2/0": 1.04, "0/−1": 2.74}, "HSE06": {"+3/+2": 0.58, "+2/0": 1.86, "0/−1": 3.83}, "DD-PBE0": {"+3/+2": 1.59, "+2/0": 2.97, "0/−1": 5.04}}, "methods_agree_on": {"the_stablest_charge": true, "the_sign_from_its_crystal": true, "the_sign_from_the_free_atom": true}, "by_charge": {"−1": {"mean_from_its_crystal_eV": {"r²SCAN": 2.0, "r²SCAN+rVV10": 1.85, "PBEsol": 2.17}, "mean_from_the_free_atom_eV": {"r²SCAN": -0.54, "r²SCAN+rVV10": -0.94, "PBEsol": -0.93, "HSE06": -0.07, "DD-PBE0": 0.07}, "r²SCAN_lowest_sites": {"cell 1": {"from_its_crystal_eV": 2.68, "charge_correction_in_that_eV": 0.34, "film's_bonds_changed": {"broken": {"Si–N": 1}}, "neighbours_Å": "N 2.12, Si 2.49", "guest's_Bader_charge_e": 0.2, "cell's_moment_μB": 0, "highest_filled_level": {"over_the_film's_valence_edge_eV": 4.23, "share_on_the_guest": 0.63}, "atoms_within_3.6_Å_of_the_guest_xyz": "N -1.17 0.64 1.65; Si -1.99 -1.49 -0.18; N -0.21 -0.64 -3.05; O 2.43 -1.07 -1.96; Si -2.85 0.39 1.63; O -3.28 -0.55 0.37; Si -1.19 0.07 3.24; Si 1.26 -1.59 -2.97"}, "cell 2": {"from_its_crystal_eV": 1.32, "charge_correction_in_that_eV": 0.35, "film's_bonds_changed": {"broken": {"Si–N": 2}}, "neighbours_Å": "N 2.16, Si 2.53, O 2.62, Si 2.71", "guest's_Bader_charge_e": 0.46, "cell's_moment_μB": 0, "highest_filled_level": {"over_the_film's_valence_edge_eV": 1.69, "share_on_the_guest": 0.4}, "lowest_empty_level": {"over_the_film's_valence_edge_eV": 4.88, "share_on_the_guest": 0.29}, "atoms_within_3.6_Å_of_the_guest_xyz": "N -1.92 0.83 -0.55; Si 0.84 2.22 0.88; O 2.31 -0.46 1.15; Si -0.40 -1.93 1.87; O 2.08 -1.96 -0.89; Si -2.95 -0.52 -0.59; O -1.12 -2.84 0.77; O 1.51 1.82 2.29; Si -1.91 2.02 -1.76; O -0.43 2.17 -2.45; O 1.93 2.73 -0.16; O -3.09 -1.08 0.93; Si 2.47 0.54 2.45; N 0.21 -1.79 -3.03; Si 3.12 -1.62 0.30"}}}, "0": {"mean_from_its_crystal_eV": {"r²SCAN": 1.25, "r²SCAN+rVV10": 1.08, "PBEsol": 1.48}, "mean_from_the_free_atom_eV": {"r²SCAN": -1.29, "r²SCAN+rVV10": -1.71, "PBEsol": -1.62, "HSE06": -1.08, "DD-PBE0": -1.11}, "r²SCAN_lowest_sites": {"cell 1": {"from_its_crystal_eV": 1.43, "film's_bonds_changed": {"broken": {"Si–N": 1}}, "neighbours_Å": "N 2.05, Si 2.58", "guest's_Bader_charge_e": 0.68, "cell's_moment_μB": 1.0, "guest's_Hirshfeld_moment_μB": 0.75, "highest_filled_level": {"over_the_film's_valence_edge_eV": 1.78, "share_on_the_guest": 0.66}, "lowest_empty_level": {"over_the_film's_valence_edge_eV": 3.4, "share_on_the_guest": 0.66}, "atoms_within_3.6_Å_of_the_guest_xyz": "N -1.22 0.76 1.47; Si -2.12 -1.43 -0.33; N -0.30 -0.45 -3.16; O 2.33 -0.89 -2.10; Si -2.91 0.54 1.46; Si -1.25 0.23 3.09; O -3.31 -0.38 0.17; O -0.35 -1.06 3.31"}, "cell 2": {"from_its_crystal_eV": 1.08, "film's_bonds_changed": {"broken": {"Si–N": 1}}, "neighbours_Å": "N 2.09, Si 2.52", "guest's_Bader_charge_e": 0.59, "cell's_moment_μB": 1.0, "guest's_Hirshfeld_moment_μB": 0.69, "highest_filled_level": {"over_the_film's_valence_edge_eV": 1.22, "share_on_the_guest": 0.59}, "lowest_empty_level": {"over_the_film's_valence_edge_eV": 2.75, "share_on_the_guest": 0.6}, "atoms_within_3.6_Å_of_the_guest_xyz": "N -1.82 0.74 -0.71; Si 0.98 2.17 0.83; O 2.38 -0.71 1.25; Si -2.88 -0.59 -0.62; O 2.08 -2.11 -0.86; O 1.54 1.60 2.24; O -1.15 -2.82 0.86; Si -1.83 1.95 -1.88; O -2.99 -1.06 0.94; O -0.36 2.16 -2.59; O 2.13 2.74 -0.13; N 0.26 -1.83 -2.99; Si 2.52 0.36 2.49"}}}, "+1": {"mean_from_its_crystal_eV": {"r²SCAN": 2.33, "r²SCAN+rVV10": 2.09, "PBEsol": 2.62}, "mean_from_the_free_atom_eV": {"r²SCAN": -0.21, "r²SCAN+rVV10": -0.7, "PBEsol": -0.48, "HSE06": -0.06, "DD-PBE0": -0.19}, "r²SCAN_lowest_sites": {"cell 1": {"from_its_crystal_eV": 2.6, "charge_correction_in_that_eV": 0.3, "film's_bonds_changed": {"broken": {"Si–N": 1}, "made": {"Si–O": 1}}, "neighbours_Å": "N 2.10", "guest's_Bader_charge_e": 0.66, "cell's_moment_μB": 2.0, "guest's_Hirshfeld_moment_μB": 1.49, "highest_filled_level": {"over_the_film's_valence_edge_eV": 1.35, "share_on_the_guest": 0.68}, "lowest_empty_level": {"over_the_film's_valence_edge_eV": 3.19, "share_on_the_guest": 0.63}, "atoms_within_3.6_Å_of_the_guest_xyz": "N -2.02 -0.26 0.51; O 1.57 -0.48 -2.37; Si -2.10 0.16 2.16; O -1.58 1.68 2.20; N 2.61 1.70 -0.94; N -1.16 -0.18 -3.11; Si -3.18 -1.26 -0.21; O -1.21 -0.76 3.12; Si 0.33 -1.09 -3.25"}, "cell 2": {"from_its_crystal_eV": 2.06, "charge_correction_in_that_eV": 0.31, "film's_bonds_changed": {"broken": {"Si–N": 2, "Si–O": 1}, "made": {"Si–O": 2}}, "neighbours_Å": "N 2.10, N 2.15", "guest's_Bader_charge_e": 1.2, "cell's_moment_μB": 0.0, "guest's_Hirshfeld_moment_μB": 0.71, "lowest_empty_level": {"over_the_film's_valence_edge_eV": 1.97, "share_on_the_guest": 0.63}, "atoms_within_3.6_Å_of_the_guest_xyz": "N 1.98 0.65 -0.26; N -0.96 1.89 -0.35; O 1.11 1.78 2.01; Si -1.53 1.94 -1.94; Si 2.48 1.63 1.10; Si -2.06 2.25 0.93; Si 2.89 -0.42 -1.31; O -0.30 -0.91 -3.14; O -2.29 0.59 -2.37; O -3.12 1.02 0.83; O 2.11 -0.99 -2.64"}}}, "+2": {"mean_from_its_crystal_eV": {"r²SCAN": 3.48, "r²SCAN+rVV10": 3.19, "PBEsol": 3.5}, "mean_from_the_free_atom_eV": {"r²SCAN": 0.94, "r²SCAN+rVV10": 0.4, "PBEsol": 0.4, "HSE06": 0.85, "DD-PBE0": 0.65}, "r²SCAN_lowest_sites": {"cell 1": {"from_its_crystal_eV": 3.4, "charge_correction_in_that_eV": 1.25, "film's_bonds_changed": {"broken": {"Si–N": 1}, "made": {"Si–O": 1}}, "neighbours_Å": "N 2.04, N 2.41", "guest's_Bader_charge_e": 1.24, "cell's_moment_μB": 1.0, "guest's_Hirshfeld_moment_μB": 0.72, "highest_filled_level": {"over_the_film's_valence_edge_eV": 0.34, "share_on_the_guest": 0.61}, "lowest_empty_level": {"over_the_film's_valence_edge_eV": 1.94, "share_on_the_guest": 0.64}, "atoms_within_3.6_Å_of_the_guest_xyz": "N -1.26 -1.17 1.11; N -0.39 -1.03 -2.14; O -0.53 0.65 2.77; O 2.33 -1.41 -1.55; Si -1.21 -0.82 2.81; Si -1.12 0.33 -3.07; N -1.58 1.80 -2.27; Si -2.45 -2.22 0.51; O 1.87 2.48 1.26; Si 1.14 -2.05 -2.45; N 3.42 0.75 -0.16"}, "cell 2": {"from_its_crystal_eV": 3.55, "charge_correction_in_that_eV": 1.21, "film's_bonds_changed": {"broken": {"Si–N": 2, "Si–O": 1}, "made": {"Si–O": 2}}, "neighbours_Å": "N 2.13, N 2.13", "guest's_Bader_charge_e": 1.2, "cell's_moment_μB": 1.0, "guest's_Hirshfeld_moment_μB": 0.71, "highest_filled_level": {"over_the_film's_valence_edge_eV": -0.38, "share_on_the_guest": 0.64}, "lowest_empty_level": {"over_the_film's_valence_edge_eV": 1.29, "share_on_the_guest": 0.63}, "atoms_within_3.6_Å_of_the_guest_xyz": "N 2.04 0.57 -0.22; N -0.91 1.90 -0.34; O 1.16 1.75 2.02; Si -1.49 1.95 -1.94; Si -2.02 2.27 0.94; Si 2.52 1.62 1.11; Si 2.92 -0.41 -1.35; O -0.26 -0.91 -3.12; O -2.25 0.60 -2.36; O -3.09 1.05 0.83; O 2.15 -1.03 -2.64"}}}, "+3": {"mean_from_its_crystal_eV": {"r²SCAN": 5.89, "r²SCAN+rVV10": 5.56, "PBEsol": 5.58}, "mean_from_the_free_atom_eV": {"r²SCAN": 3.35, "r²SCAN+rVV10": 2.77, "PBEsol": 2.48, "HSE06": 3.09, "DD-PBE0": 2.91}, "r²SCAN_lowest_sites": {"cell 1": {"from_its_crystal_eV": 5.7, "charge_correction_in_that_eV": 2.8, "film's_bonds_changed": {"broken": {"Si–N": 1}, "made": {"Si–O": 1}}, "neighbours_Å": "N 2.00, N 2.27", "guest's_Bader_charge_e": 1.74, "cell's_moment_μB": 0, "lowest_empty_level": {"over_the_film's_valence_edge_eV": 0.04, "share_on_the_guest": 0.56}, "atoms_within_3.6_Å_of_the_guest_xyz": "N -1.03 -1.21 1.21; N -0.21 -1.19 -1.92; N -1.29 1.53 -1.90; O -0.33 0.55 2.99; Si -0.93 0.13 -2.92; O 2.44 -1.49 -1.24; Si -1.00 -0.91 3.00; Si -2.23 -2.36 0.70; O -2.84 1.78 0.19; Si 1.36 -2.21 -2.21; O 2.10 2.33 1.51"}, "cell 2": {"from_its_crystal_eV": 6.08, "charge_correction_in_that_eV": 2.81, "film's_bonds_changed": {"broken": {"Si–N": 2, "Si–O": 1}, "made": {"Si–O": 2}}, "neighbours_Å": "N 2.05, N 2.06, O 2.22", "guest's_Bader_charge_e": 1.81, "cell's_moment_μB": 0, "lowest_empty_level": {"over_the_film's_valence_edge_eV": -0.08, "share_on_the_guest": 0.57}, "atoms_within_3.6_Å_of_the_guest_xyz": "N 1.96 0.37 -0.50; N -1.02 1.72 -0.53; O 0.87 1.26 1.60; Si 2.46 1.39 0.84; Si -2.18 2.10 0.73; Si -1.63 1.76 -2.14; Si 2.86 -0.68 -1.60; O -0.34 -1.01 -3.19; Si -0.11 1.70 2.93; O -3.24 0.89 0.58; O -2.37 0.38 -2.50"}}}}, "doubts": ["Some of these results are doubtful; see the notes after them."], "notes_on_the_results": {"doubts": ["At charge +1 in cell 2, in r²SCAN, r²SCAN+rVV10, PBEsol, HSE06 and DD-PBE0, much of the spin lies in the film, away from the guest.", "At charge +1 in cell 2, the state in r²SCAN, r²SCAN+rVV10, PBEsol, HSE06 and DD-PBE0 has a moment of about 0 μB, but the structure was found with 2.", "At charge +1 in cell 2, the program questions the state or energy in r²SCAN, r²SCAN+rVV10 and PBEsol (cancelled_moments)."]}, "run_times": ["the guest's starting places, by geometry alone, 2 runs: 9 s each on 4 vCPUs (AMD EPYC 9755).", "relaxations with a learned potential, and not DFT, 20 runs (111 atoms): 5 to 20 s each on one shared H100.", "relaxations at each charge, in r²SCAN at the searches' cutoff, in our DFT code, 2 runs (111 atoms): 116 to 153 s each on one H100.", "single points in r²SCAN, then r²SCAN+rVV10, then PBEsol, with the search for lower states, in our DFT code, 12 runs (110 to 111 atoms): 59 to 241 s each on 8 vCPUs (AMD EPYC, AMD EPYC 9755).", "single points in HSE06, then DD-PBE0, with the search for lower states, in our DFT code, 2 runs (110 atoms): 13 s each on one H200.", "single points in HSE06, then DD-PBE0, with the search for lower states, in our DFT code, 10 runs (111 atoms): 14 to 39 s each on one H100.", "relaxations of the film with the guest taken out, in r²SCAN at the searches' cutoff, in our DFT code, 2 runs (110 atoms): 427 to 640 s each on 4 vCPUs (AMD EPYC 9755).", "single points in r²SCAN, with the search for lower states, in our DFT code (110 atoms): 206 s on 8 vCPUs (AMD EPYC 9755).", "the free atom in r²SCAN, in our DFT code (1 atoms): 38 s on 8 vCPUs (AMD EPYC).", "the free atom in r²SCAN+rVV10, in our DFT code (1 atoms): 64 s on 8 vCPUs (AMD EPYC).", "the free atom in PBEsol, in our DFT code (1 atoms): 25 s on 8 vCPUs (AMD EPYC).", "the free atom in HSE06, in our DFT code (1 atoms): 30 s on 8 vCPUs (AMD EPYC).", "the free atom in DD-PBE0, in our DFT code (1 atoms): 38 s on 8 vCPUs (AMD EPYC 9755).", "the guest's own crystal, relaxed in r²SCAN, in our DFT code (2 atoms): 23 s on 8 vCPUs (AMD EPYC).", "the guest's own crystal, relaxed in r²SCAN+rVV10, in our DFT code (2 atoms): 21 s on 8 vCPUs (AMD EPYC).", "the guest's own crystal, relaxed in PBEsol, in our DFT code (2 atoms): 15 s on 8 vCPUs (AMD EPYC)."]}